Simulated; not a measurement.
{"step": "H in the O vacancy → the vacancy + H on a nearby anion, in a cell of charge +1", "site": "a vacancy of O", "place": "2.1 Å into the amorphous Al₂O₃ from interface 1, amorphous Al₂O₃ under amorphous SiO₂", "stack": "amorphous Al₂O₃ on amorphous SiO₂", "series": ["the reactions of one O vacancy (at O98, a vacancy of O) in a stack of amorphous Al₂O₃ on amorphous SiO₂, by the reagent", "the step H in the O vacancy → the vacancy + H on a nearby anion, in a cell of charge +1, at the O vacancy of amorphous Al₂O₃ in a stack of amorphous Al₂O₃ on amorphous SiO₂, by its depth at interface 1, amorphous Al₂O₃ under amorphous SiO₂"], "model": "The clean cell has 235 atoms and is 11.0 × 11.0 Å in the plane. It repeats 11 Å of amorphous Al₂O₃ and 13 Å of amorphous SiO₂, with no vacuum. The periodic stack has 11 Å of amorphous Al₂O₃ and 13 Å of amorphous SiO₂, with two abrupt interfaces and no hydrogen. Both glasses were melted and quenched together, with walls to keep their cations from mixing, on the learned potential NEP89, and then annealed on the learned potential PET-MAD, while a restraint kept the layers from polarising along the normal. This one was chosen from 8 that r²SCAN relaxed, by their energies, gaps, built-in fields and odd coordinations. r²SCAN aged it by keeping whichever of 140 local disturbances lowered it, and relaxed its atoms and its period at a fixed area. It is one model of many possible local structures.", "method": "Plane-wave PAW DFT in our DFT code, with waves that fade out about a cutoff of 510 eV and end at 561, the one k-point (¼, ¼, ¼) and 0.01 eV of Gaussian smearing. A model of springs sketched routes for this step, with its possible partners and the sides from which they meet. A learned potential followed those, and proposed 4 routes. The meta-GGA r²SCAN took a single point at each one's top, and relaxed the ends of each, with all atoms free in a fixed lattice. It ran a climbing-image nudged elastic band of five inner images on 2 of them, and the one with about the lowest top is given, with a preference for the named bonds and for low ends. The screened hybrid HSE06 then relaxed that route's ends and band again. The values in the double range-separated hybrid HISS are single points on HSE06's structures. A charge's periodic images are removed by this study's own solution of Komsa and Pasquarello's model for layered dielectrics. A band edge is the bulk's in the same functional, lined up by the potential in its layer. Every functional's start, top and end were solved with a search for lower electronic states. This is one step at one site of one model, and another mechanism can be lower. The energies have no vibrations, tunnelling or temperature.", "known_errors": "Against 10 measured activation energies of H₂'s reaction with dangling bonds and of the H's loss, with zero-point terms, HSE06 was 0.35 eV off on average (16% of their size). That missed our marks, but beat predicting no change between like cases. The others' mean misses were: HISS 0.36 eV (17%), r²SCAN 0.39 eV (18%). At the Si and Ge of a channel, its barriers counted from H₂ in the gas were on average 0.33 eV too low (21%), and its energies to free an H atom 0.48 eV too high (18%). Some of the measured barriers count from H₂ dissolved in the oxide, which could move that first error by 0.1 eV (6%) either way. Those are all in Si, SiGe, SiC or SiO₂, and no other material's, passivant's or step's energy was checked. In 162 cases drawn at random, a wider search from another seed found a top over 0.1 eV lower in r²SCAN for 11, by up to 1.05 eV (65% of its barrier). In 124 cases, VASP's r²SCAN barrier on the same structures differed by 0.01 eV on average (0.9%).", "notes": ["In r²SCAN another route's end, with the products placed otherwise, lies 0.72 eV under this one's, so the barrier from there is that much higher."], "conventions": "The reaction energy is the end's less the start's. Each is this route's own local minimum, with the reactants or the products side by side, and their lowest form can lie well under it. Atoms keep their numbers in the clean stack, but for added ones and the site's own H, which follow those, and z runs across the layers. Each near atom is given in one periodic image, so a bond may cross the cell's edge. An IAO charge is an atom's charge in our DFT code's intrinsic atomic orbitals. This thin cell's gap is wider than the bulk's, so it can hold a carrier on atoms that it would leave in a thick layer.", "bonds_in_HSE06": {"broken": ["Al23–O218", "Al38–H236"], "formed": ["O218–H236"]}, "barrier_eV": {"HSE06": 2.97, "HISS": 3.25, "r²SCAN": 3.0}, "reverse_barrier_eV": {"HSE06": 0.46, "HISS": 0.51, "r²SCAN": 0.34}, "reaction_energy_eV": {"HSE06": 2.5, "HISS": 2.74, "r²SCAN": 2.66}, "agreement_of_the_functionals": {"spread_of_the_barrier": "0.28 eV, or 9% of HSE06's barrier", "all_give_the_reaction_energy_one_sign": true}, "paths": {"HSE06": {"distance_along_it_angstrom": [0.0, 0.57, 1.11, 1.65, 2.26, 2.8, 3.42], "uncorrected_energy_eV": [0.0, 0.11, 0.7, 1.82, 2.96, 2.57, 2.49], "lengths_angstrom": {"Al23–O218": [1.8, 1.82, 2.0, 2.36, 2.5, 2.75, 3.01], "Al23–H236": [1.85, 1.76, 1.65, 1.64, 1.78, 2.06, 2.13], "Al38–H236": [1.65, 1.65, 1.64, 1.74, 2.05, 2.38, 2.59], "O218–H236": [2.61, 2.46, 2.19, 1.9, 1.27, 1.0, 0.98]}}, "r²SCAN": {"distance_along_it_angstrom": [0.0, 0.5, 1.08, 1.74, 2.29, 2.81, 3.31], "uncorrected_energy_eV": [0.0, 0.08, 0.7, 2.1, 2.99, 2.7, 2.65], "lengths_angstrom": {"Al23–O218": [1.8, 1.82, 2.02, 2.45, 2.53, 2.78, 2.98], "Al23–H236": [1.85, 1.77, 1.65, 1.65, 1.79, 2.05, 2.11], "Al38–H236": [1.65, 1.64, 1.64, 1.79, 2.07, 2.4, 2.56], "O218–H236": [2.61, 2.49, 2.22, 1.85, 1.27, 1.01, 0.99]}}}, "hydrogen's_vibrations_in_r²SCAN": {"moving_atoms_with_all_others_held": ["H236"], "harmonic_modes_per_cm": {"start": [792, 984, 1822], "top": ["1126i", 936, 1567], "end": [758, 952, 3091]}, "zero_point_energy_to_add_eV": {"barrier": {"H": -0.068, "D": -0.048}, "reverse_barrier": {"H": -0.142, "D": -0.101}, "reaction_energy": {"H": 0.075, "D": 0.053}}}, "rates": {"about": "Estimates as (kT/h) exp(−barrier/kT), with any zero-point term above, and with no entropy or tunnelling. They are for atoms that already lie as at that end, so the supply of a reactant isn't in them. A barrier under 0.15 eV has none, nor has a path with no top between its ends, or an end that is held or that lies over a dip. The isotope ratio is from the harmonic partition functions of the modes above. An error of 0.1 eV is a factor of 18 at 125 °C, and of 6 at 400 °C.", "forward at 125 °C": {"log10_per_second": {"HSE06": -23.8, "HISS": -27.4, "r²SCAN": -24.2}, "spread_in_decades": 3.6, "rate_over_that_with_D_for_every_moving_H": 1.9}, "forward at 400 °C": {"log10_per_second": {"HSE06": -8.6, "HISS": -10.7, "r²SCAN": -8.8}, "spread_in_decades": 2.1, "rate_over_that_with_D_for_every_moving_H": 1.6}, "reverse at 125 °C": {"log10_per_second": {"HSE06": 8.9, "HISS": 8.3, "r²SCAN": 10.4}, "spread_in_decades": 2.1, "rate_over_that_with_D_for_every_moving_H": 3.6}, "reverse at 400 °C": {"log10_per_second": {"HSE06": 10.8, "HISS": 10.4, "r²SCAN": 11.7}, "spread_in_decades": 1.3, "rate_over_that_with_D_for_every_moving_H": 2.3}}, "electrons_in_HSE06": {"gap of amorphous Al₂O₃, eV": 5.44, "start": {"iao_charges": {"H236": -0.28, "Al38": 1.25, "Al23": 1.29, "Al6": 1.39, "O218": -0.9}}, "top": {"iao_charges": {"H236": 0.13, "Al38": 1.09, "Al23": 1.06, "Al6": 1.35, "O218": -0.86}, "localised orbitals over the valence edge of amorphous Al₂O₃": [{"eV": 0.84, "spin": "both", "filling": 1.0, "largest_shares": {"H236": 0.25, "O218": 0.21, "Al38": 0.13, "Al23": 0.13}}, {"eV": 5.81, "spin": "both", "filling": 0.0, "largest_shares": {"Al38": 0.13, "H236": 0.09, "Al23": 0.08, "O218": 0.06}}]}, "end": {"iao_charges": {"H236": 0.33, "Al38": 1.02, "Al23": 0.88, "Al6": 1.33, "O218": -0.78}, "localised orbitals over the valence edge of amorphous Al₂O₃": [{"eV": 0.73, "spin": "both", "filling": 1.0, "largest_shares": {"Al23": 0.27, "Al38": 0.22, "H236": 0.12, "O94": 0.06}}, {"eV": 5.28, "spin": "both", "filling": 0.0, "largest_shares": {"Al23": 0.1, "H236": 0.1, "Al38": 0.08, "O58": 0.04}}]}}, "ends_in_HSE06": {"start": [{"atom": "H236", "bonds_angstrom": {"Al38": 1.647, "Al23": 1.853}, "bond_angles_degrees": [136.9]}, {"atom": "Al38", "bonds_angstrom": {"H236": 1.647, "O128": 1.711, "O96": 1.725, "O70": 1.735}, "bond_angles_degrees": [100.9, 104.9, 107.4, 108.6, 116.0, 119.3]}, {"atom": "Al23", "bonds_angstrom": {"O75": 1.766, "O94": 1.768, "O218": 1.802, "H236": 1.853, "O58": 1.892}}, {"atom": "Al6", "bonds_angstrom": {"O110": 1.713, "O206": 1.764, "O94": 1.793, "O86": 1.821}, "bond_angles_degrees": [81.3, 96.3, 103.4, 108.7, 124.0, 136.3]}, {"atom": "O218", "bonds_angstrom": {"Al23": 1.802, "Al13": 1.812, "Al4": 1.902}, "bond_angles_degrees": [90.1, 133.5, 134.5]}], "end": [{"atom": "H236", "bonds_angstrom": {"O218": 0.976}}, {"atom": "Al38", "bonds_angstrom": {"O128": 1.743, "O96": 1.771, "O70": 1.782}, "bond_angles_degrees": [100.9, 101.4, 109.7]}, {"atom": "Al23", "bonds_angstrom": {"O75": 1.729, "O94": 1.739, "O58": 1.94}, "bond_angles_degrees": [80.7, 105.1, 119.0]}, {"atom": "Al6", "bonds_angstrom": {"O110": 1.717, "O206": 1.76, "O86": 1.795, "O94": 1.802}, "bond_angles_degrees": [84.1, 97.3, 98.6, 104.5, 127.9, 136.6]}, {"atom": "O218", "bonds_angstrom": {"H236": 0.976, "Al13": 1.791, "Al4": 1.892}, "bond_angles_degrees": [95.5, 102.2, 115.3]}]}, "near_atoms_in_HSE06_angstrom": {"start": {"H236": [0.58, 1.35, -0.57], "O218": [-0.56, -0.91, 0.11], "Al23": [-1.14, 0.65, -0.58], "Al38": [2.11, 0.76, -0.45], "Al13": [0.92, -1.93, -0.13], "O96": [1.9, -0.83, -1.1], "Al4": [-0.97, -1.88, 1.69], "O128": [2.53, 0.94, 1.19], "O58": [-2.8, -0.13, -1.04], "O224": [0.94, -2.14, 1.6], "O94": [-1.58, 2.16, 0.23], "O75": [-1.19, 1.11, -2.28], "Al6": [-0.32, 3.01, 1.19], "Al33": [-2.09, -0.35, -2.71], "O206": [-1.12, 2.14, 2.5], "O171": [-0.82, -1.05, 3.22], "O110": [1.37, 3.23, 1.09], "O70": [3.31, 1.55, -1.42], "Al39": [-2.81, 1.92, 1.58], "O207": [-2.84, -2.01, 1.56], "O81": [1.15, 1.14, -3.46], "O178": [-1.21, -3.53, 0.82], "Si132": [2.74, 2.49, 1.54], "Al26": [-0.31, 2.14, -3.36]}, "top, those over 0.1 Å from the start": {"H236": [0.0, 0.0, 0.0], "O218": [-0.52, -1.16, 0.08], "Al23": [-1.19, 1.1, -0.73], "Al38": [1.85, 0.75, -0.43], "Al13": [1.0, -2.06, -0.1], "Al4": [-0.93, -1.97, 1.71], "O58": [-2.71, 0.04, -1.0], "O224": [1.02, -2.22, 1.64], "O94": [-1.66, 2.5, 0.19], "O75": [-1.31, 1.31, -2.44], "O110": [1.39, 3.23, 0.96], "O70": [3.1, 1.57, -1.38], "O178": [-1.21, -3.61, 0.89], "Al26": [-0.3, 2.22, -3.51]}, "end, those over 0.1 Å from the start": {"H236": [-0.46, -0.53, -0.06], "O218": [-0.6, -1.49, 0.02], "Al23": [-1.1, 1.35, -0.84], "Al38": [1.73, 0.79, -0.48], "Al13": [1.08, -2.12, -0.07], "Al4": [-0.93, -2.11, 1.78], "O128": [2.31, 0.94, 1.15], "O58": [-2.6, 0.12, -0.97], "O224": [1.02, -2.23, 1.67], "O94": [-1.66, 2.64, 0.19], "O75": [-1.39, 1.45, -2.54], "Al6": [-0.26, 3.08, 1.22], "Al33": [-2.04, -0.2, -2.68], "O206": [-1.06, 2.09, 2.43], "O171": [-0.77, -1.16, 3.23], "O110": [1.43, 3.31, 1.0], "O70": [3.06, 1.57, -1.38], "O178": [-1.24, -3.71, 1.0], "Al26": [-0.29, 2.26, -3.58]}}, "other_routes_in_r²SCAN": ["Its top lies 0.08 eV over the given one's."], "run_times": ["r²SCAN relaxation in our DFT code (235 atoms): 40 s on 16 vCPUs (AMD EPYC).", "r²SCAN single point with a search for lower states in our DFT code, 4 runs (235 atoms): 67 to 151 s each on 16 vCPUs (AMD EPYC, Intel Xeon).", "sketches of the reaction's routes from a model of springs: 5 s on 2 vCPUs (Intel Xeon).", "searches for saddles and their ends with a learned potential, and not DFT (235 atoms): 58 s on one shared H100.", "r²SCAN single point in our DFT code, 4 runs (235 atoms): 39 to 72 s each on 16 vCPUs (AMD EPYC 9755, Intel Xeon 6975P-C).", "r²SCAN relaxation of a reaction's end in our DFT code, 8 runs (235 atoms): 37 to 212 s each on 16 vCPUs (AMD EPYC, Intel Xeon).", "r²SCAN elastic band in our DFT code, 2 runs (235 atoms): 326 to 718 s each on 16 vCPUs (AMD EPYC, Intel Xeon).", "HSE06 relaxation in our DFT code (235 atoms): 16 s on one H200.", "HSE06 single point with a search for lower states in our DFT code (235 atoms): 25 s on one H200.", "HSE06 relaxation of a reaction's end in our DFT code, 2 runs (235 atoms): 295 to 324 s each on 16 vCPUs (AMD EPYC 9755, Intel Xeon).", "HSE06 elastic band in our DFT code (235 atoms): 1,995 s on 16 vCPUs (Intel Xeon).", "HSE06 single point with a search for lower states in our DFT code, 3 runs (235 atoms): 771 to 1,116 s each on 16 vCPUs (AMD EPYC, Intel Xeon).", "HISS single point with a search for lower states in our DFT code, 3 runs (235 atoms): 1,010 to 1,545 s each on 16 vCPUs (Intel Xeon, Intel Xeon 6975P-C).", "HISS single point with a search for lower states in our DFT code (235 atoms): 36 s on one H200.", "r²SCAN displacements of hydrogen in our DFT code, 3 runs (235 atoms): 106 to 145 s each on 16 vCPUs (AMD EPYC, Intel Xeon)."]}